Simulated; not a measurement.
{"formula": "Cr2NiRh5", "space_group": "I4/mmm", "property": "orbital make-up of the electronic states", "method": {"name": "r²SCAN, with Löwdin's projections of the states", "program": "our DFT code", "known_error": "In our tests on 61 crystals, our DFT code and VASP agreed within 0.05 eV on a centre and 1 point on a share nine times in ten, but another choice of orbitals often changes a share by 10 to 60% of itself, and typically moves a centre by 0.1 eV, or by 0.3 for an early metal's d and 0.7 for a metal's p."}, "notes": ["Our DFT code projects the states on free atoms' orbitals, made orthogonal by Löwdin's method, and our own script averages over energy, so counts and shares are approximate.", "A shell's centre is the mean energy of the middle 80% of its filled states, over all its element's atoms, and its marks are the means around their 10% and 90% points. Its count includes its share of the bonds, so a formally empty shell has one too.", "Energies are from the Fermi level, and states are counted down to −12 eV, or −17 for Cr 3d. A shell may have gaps between its marks, so its centre is a mean and needn't be a level. Weight in a distant band can pull a mark far out, and the centre too.", "Densities of states are of both spins, and are converged to about 5%, except beside narrow peaks and in dips. Those at the Fermi level are averaged over about 0.1 eV, so beside a steep edge they take in its tail.", "The rest of the states lies in shells that aren't named, such as most elements' outer s, or in no orbital, as between the atoms. Most metals' empty p shells aren't projected on, so their neighbours' counts and shares take in part of that weight.", "The remaining notes are on the crystal's structure and ground state.", "r²SCAN puts the magnetic metals Cr, Fe and Co too low in energy beside many of their compounds, so one that has been made can seem unstable, most of all where that element is among its competing phases.", "r²SCAN can give a metal moments that are too large, or that the real one lacks, and can choose the wrong order."], "caution": "The crystal's structure or ground state is in some doubt; see the notes after the results.", "values": {"filled_shells": {"Cr 3d": {"electrons_per_atom": 4.9, "centre_eV": -2.34, "lower_mark_eV": -4.8, "upper_mark_eV": -0.5}, "Ni 3d": {"electrons_per_atom": 8.7, "centre_eV": -2.22, "lower_mark_eV": -4.1, "upper_mark_eV": -0.7}, "Rh 4d": {"electrons_per_atom": 8.2, "centre_eV": -3.08, "lower_mark_eV": -5.2, "upper_mark_eV": -0.8}}, "states_at_the_fermi_level_per_eV_per_atom": 1.1, "mean_states_per_eV_per_atom_in_ranges_from_the_fermi_level": {"−1.5 to 0 eV": 1.27, "−0.3 to 0 eV": 1.03, "0 to 0.3 eV": 1.07, "0 to 1.5 eV": 0.8}, "shares_at_the_fermi_level_percent": {"Rh 4d": 54, "Cr 3d": 24, "Ni 3d": 12, "the rest": 10}, "states_at_the_fermi_level_per_eV_per_atom_of_its_element": {"Cr 3d": 1.05, "Ni 3d": 1.02, "Rh 4d": 0.95}}, "structure": {"cell": {"a": 5.342, "c": 7.436}, "sites": [["Cr", "4c", 0, 0.5, 0], ["Ni", "2a", 0, 0, 0], ["Rh", "2b", 0, 0, 0.5], ["Rh", "8f", 0.25, 0.25, 0.25]], "relaxed_in": "r²SCAN", "starting_structure": "a calculated one from the Alexandria database"}, "ground_state": {"method": "r²SCAN", "program": "our DFT code", "energy_above_hull_meV_per_atom": 31, "magnetic_order": "ferrimagnetic", "kind_of_order_is_decided_in_this_method": false}, "notes_on_the_results": {"notes": ["Within 1.5 eV of the Fermi level the density of states, per eV and atom and averaged over about 0.1 eV, is highest (1.63) at the lower end of that range. Within 1.5 eV of the Fermi level it is lowest (0.32) at +1.35 eV.", "The remaining notes are on the crystal's structure and ground state.", "The magnetic order is undecided, since the lowest states are too close to rank with confidence."]}, "run_times": {"this_property": ["Our DFT code, r²SCAN single point with density of states (8 atoms, 10×10×10 k-mesh, 17×17×17 k-mesh for the density of states, spin-polarised): 44 s on 16 vCPUs (AMD EPYC)."]}}